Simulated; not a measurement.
{"formula": "WCrB", "space_group": "Pnma", "property": "orbital make-up of the electronic states", "method": {"name": "r²SCAN, with Löwdin's projections of the states", "program": "our DFT code", "known_error": "In our tests on 61 crystals, our DFT code and VASP agreed within 0.05 eV on a centre and 1 point on a share nine times in ten, but another choice of orbitals often changes a share by 10 to 60% of itself, and typically moves a centre by 0.1 eV, or by 0.3 for an early metal's d and 0.7 for a metal's p."}, "notes": ["Our DFT code projects the states on free atoms' orbitals, made orthogonal by Löwdin's method, and our own script averages over energy, so counts and shares are approximate.", "A shell's centre is the mean energy of the middle 80% of its filled states, over all its element's atoms, and its marks are the means around their 10% and 90% points. Its count includes its share of the bonds, so a formally empty shell has one too.", "Energies are from the Fermi level, and states are counted down to −17 eV. A shell may have gaps between its marks, so its centre is a mean and needn't be a level. Weight in a distant band can pull a mark far out, and the centre too.", "Densities of states are of both spins, and are converged to about 5%, except beside narrow peaks and in dips. Those at the Fermi level are averaged over about 0.1 eV, so beside a steep edge they take in its tail.", "The rest of the states lies in shells that aren't named, such as most elements' outer s, or in no orbital, as between the atoms. Most metals' empty p shells aren't projected on, so their neighbours' counts and shares take in part of that weight.", "These states are calculated without spin–orbit coupling, which would split W 5d.", "The remaining notes are on the crystal's structure and ground state.", "r²SCAN puts the magnetic metals Cr, Fe and Co too low in energy beside many of their compounds, so one that has been made can seem unstable, most of all where that element is among its competing phases."], "values": {"filled_shells": {"W 5d": {"electrons_per_atom": 4.9, "centre_eV": -3.81, "lower_mark_eV": -7.4, "upper_mark_eV": -1.2}, "Cr 3d": {"electrons_per_atom": 5.1, "centre_eV": -2.9, "lower_mark_eV": -6.0, "upper_mark_eV": -0.7}, "B 2p": {"electrons_per_atom": 2.6, "centre_eV": -4.54, "lower_mark_eV": -7.1, "upper_mark_eV": -2.3}}, "states_at_the_fermi_level_per_eV_per_atom": 0.59, "mean_states_per_eV_per_atom_in_ranges_from_the_fermi_level": {"−1.5 to 0 eV": 0.36, "−0.3 to 0 eV": 0.51, "0 to 0.3 eV": 0.74, "0 to 1.5 eV": 0.86}, "shares_at_the_fermi_level_percent": {"Cr 3d": 62, "W 5d": 31, "B 2p": 5, "the rest": 3}, "states_at_the_fermi_level_per_eV_per_atom_of_its_element": {"W 5d": 0.55, "Cr 3d": 1.1, "B 2p": 0.084}}, "structure": {"cell": {"a": 5.895, "b": 3.054, "c": 7.112}, "sites": [["W", "4c", 0.0313, 0.25, 0.1712], ["Cr", "4c", 0.1393, 0.25, 0.5565], ["B", "4c", 0.2637, 0.25, 0.8582]], "relaxed_in": "r²SCAN", "starting_structure": "a calculated one from the Alexandria database"}, "ground_state": {"method": "r²SCAN", "program": "our DFT code", "energy_above_hull_meV_per_atom": 17, "magnetic_order": "none"}, "notes_on_the_results": {"notes": ["Within 1.5 eV of the Fermi level the density of states, per eV and atom and averaged over about 0.1 eV, is highest (1.14) at +1.10 eV. Within 1.5 eV of the Fermi level it is lowest (0.24) at −1.25 eV."]}, "run_times": {"this_property": ["Our DFT code, r²SCAN single point with density of states (12 atoms, 360 k-points, 2,079-point k-mesh for the density of states): 26 s on 16 vCPUs (AMD EPYC)."]}}